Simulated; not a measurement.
{"material": "amorphous SiO₂/largely crystalline HfO₂ with an oxide layer of 75% Ga and 25% Sm", "family": "dipole layers between amorphous silica and largely crystalline hafnia", "design": {"dopant": "Ga", "codopant": "Sm", "share": 25}, "added_cations_1e14_per_cm2": {"Ga": 5.44, "Sm": 1.81}, "method": "Learned potentials made this structure. NEP89 quenched the two films, and PET-MAD relaxed them, and then, with every mass set to 25 u, melted the middle of the stack at 5000 K, held it at 3200 K for 4.5 ps, cooled it to 1400 K in 9 ps and then to 100 K, and relaxed it. r²SCAN in our DFT code at 500 eV (PAW, Γ point, dipole correction) then relaxed it for up to 12 steps, towards 0.12 eV/Å. Atoms tagged 0 stayed where the potentials put them, and those tagged 2 moved as one body. The undoped stacks' and crystalline oxides' values were calculated beforehand in our DFT code, with the same PAW files. A threshold shift is the vacuum step of a blank, which is the same stack with a layer of HfO₂, less this stack's. The learned potential is poor for open 4f shells, so it melted Y in place of Sm, and only the DFT relaxation tells the two apart. There Sm is trivalent, with its 4f electrons held in the core, so their levels are left out of the gap.", "check_against_measurements": "This method missed its check: for six elements, differences between mean shifts were 0.32 V off, where 0.25 was allowed and predicting no change gives 0.44. That supports a large change's direction, and not its size. The other quantities are unchecked. No measured shift was compared for Ga. No measured shift was compared for Sm.", "limits": "There is no silicon channel, gate metal or fixed charge, and the layer was put at the interface by hand. The potentials have no explicit long-range electrostatics. PET-MAD's energies favour large dipoles more than r²SCAN's do, so it probably exaggerates differences between layers. The slab's free faces can set its gap. The melt's height is fixed by an assumed volume for each oxide, which the added thickness mostly repeats.", "note": "This is one small glass. Its step scatters from glass to glass by 0.6 to 1.2 V, depending on the layer, so only the mean of many is a prediction. A state's shares are as our DFT code divides it among the atoms, and another division would give other shares.", "caution": "Some of these results are doubtful; see the notes after them.", "zero_of_the_shifts": "The blank only adds HfO₂ to HfO₂, which should shift nothing, yet its vacuum step lies 0.26 ± 0.05 V from that of the stack with no layer, for an unknown cause. So the zero of these shifts is unsure by about that much, and those from the blank were mostly more negative than the measured ones. This layer's mean shift is negative from the blank and positive from the stack with no layer, so the calculation doesn't show which way it moves a threshold.", "threshold_shift_of_all_cells_V": {"mean": -0.118, "standard_error": 0.086, "cells": 127, "mean_from_the_stack_with_no_layer": 0.145}, "r2SCAN": {"vacuum_step_hafnia_less_silica_eV": -1.775, "slab_gap_eV": 3.834, "highest_filled_state_shares": {"O": 0.96, "Si": 0.0, "Hf": 0.03, "Ga": 0.01, "Sm": 0.0}, "lowest_empty_state_shares": {"O": 0.43, "Si": 0.0, "Hf": 0.52, "Ga": 0.05, "Sm": 0.0}, "threshold_shift_V": 1.001, "largest_force_left_eV_per_angstrom": 0.053, "dopants": {"Ga": {"effective_coordination_number": 3.96, "oxygen_bond_angstrom": 1.877, "share_of_its_oxygens_on_Si": 0.32, "share_of_its_oxygens_on_Hf": 0.59}, "Sm": {"effective_coordination_number": 6.04, "oxygen_bond_angstrom": 2.391, "share_of_its_oxygens_on_Si": 0.17, "share_of_its_oxygens_on_Hf": 0.83}}, "Si_O_Si_bridges": 43, "oxygens_on_one_Si": 10, "O_O_bonds": 0}, "structure_from_the_learned_potentials": {"cell_angstrom": [10.5, 10.5, 29.0], "elements": "O O O O O O Si O O O O Si O Si O O O O O O Si Si O O O Si O O Si Si O O Si O O O Si Si O O O Si O Si O Si O O O O O Si Si Si O O Si Si O Si O Si O Si O O O Si O O O Si O O O Hf O O O Hf Hf Hf O O O Hf Hf O O O O O O O O O O O Hf O O Hf O Hf O Hf O O Hf Hf O O Hf O O Hf Hf Hf O O O O O Hf Hf Hf O O O O O O Hf O O O Hf Hf O O Hf Hf O O Ga Ga O O Ga Ga O O O O O Ga Ga O Sm O O Sm O O", "tags": "10001101011011010100010001101011110100110100101110011000110110110010001012112222121121221212222111111221211221212112211222212111121221121112221211111111111111111111", "positions_angstrom": [[2.18, 7.46, 14.686], [0.661, 9.747, 8.283], [6.392, 0.08, 6.018], [7.056, 6.276, 7.907], [9.59, 1.124, 11.721], [6.635, 4.454, 9.891], [3.548, 4.322, 8.529], [1.284, 1.007, 13.062], [1.014, 5.761, 5.66], [2.59, 8.167, 9.496], [8.919, 7.149, 12.711], [2.032, 4.522, 5.959], [5.226, 7.653, 9.898], [6.272, 8.906, 10.0], [0.21, 8.219, 6.164], [8.701, 2.156, 9.58], [8.786, 9.761, 7.007], [3.657, 5.611, 9.503], [6.623, 9.384, 8.432], [3.448, 2.837, 9.177], [7.683, 5.137, 8.838], [5.107, 9.936, 12.629], [4.848, 4.446, 7.56], [6.923, 8.059, 6.082], [3.56, 4.6, 5.307], [10.261, 6.413, 9.632], [4.268, 5.475, 13.975], [0.083, 6.417, 8.071], [1.871, 9.635, 9.399], [8.781, 2.547, 8.032], [7.694, 8.615, 10.815], [2.553, 3.896, 11.568], [2.805, 1.133, 13.673], [5.06, 8.479, 13.332], [0.452, 0.403, 5.904], [0.005, 3.469, 11.167], [10.4, 6.648, 6.461], [6.131, 1.59, 6.585], [0.974, 5.624, 10.299], [0.902, 5.363, 12.918], [1.228, 3.154, 5.51], [1.12, 4.59, 11.527], [7.602, 1.926, 7.144], [0.953, 1.858, 6.471], [10.128, 7.847, 10.368], [5.069, 4.354, 5.953], [8.796, 5.741, 9.868], [5.504, 9.936, 11.017], [7.991, 3.19, 11.856], [2.431, 1.623, 7.08], [10.278, 2.245, 7.525], [0.348, 0.171, 12.016], [9.232, 2.52, 11.064], [3.51, 1.493, 8.272], [5.62, 2.829, 5.633], [5.017, 1.381, 7.738], [7.898, 6.143, 13.512], [6.789, 4.205, 11.488], [8.871, 6.285, 5.975], [3.687, 7.108, 10.166], [1.245, 10.207, 10.77], [7.275, 6.494, 6.316], [6.937, 5.555, 12.35], [9.111, 8.297, 11.558], [2.263, 4.556, 7.571], [8.531, 4.134, 7.9], [6.103, 0.507, 13.347], [10.399, 9.663, 6.837], [6.222, 5.468, 5.561], [3.064, 0.186, 9.082], [9.991, 9.347, 12.454], [7.186, 9.444, 6.897], [9.796, 9.787, 19.09], [4.007, 10.211, 23.681], [3.992, 1.309, 20.01], [9.23, 8.003, 19.545], [9.243, 2.564, 21.679], [7.503, 7.771, 23.635], [7.509, 10.213, 23.684], [5.754, 3.812, 23.263], [5.75, 2.707, 19.398], [7.506, 1.153, 22.158], [8.985, 5.119, 14.188], [2.229, 6.74, 17.756], [4.004, 2.518, 23.631], [0.306, 0.59, 17.827], [4.009, 6.398, 22.158], [9.256, 0.034, 21.87], [3.312, 6.916, 11.714], [4.004, 4.961, 23.689], [8.8, 1.38, 17.813], [2.249, 2.558, 21.678], [0.509, 4.958, 23.693], [9.251, 7.812, 21.678], [5.758, 0.035, 21.866], [5.227, 6.522, 17.626], [1.832, 4.389, 18.971], [5.176, 9.296, 19.378], [2.373, 2.598, 19.658], [7.544, 6.882, 20.031], [9.513, 7.666, 15.332], [5.759, 9.063, 23.256], [5.752, 2.561, 21.675], [3.783, 5.067, 18.242], [7.504, 4.963, 23.693], [8.967, 2.658, 19.553], [7.384, 3.747, 19.742], [0.499, 2.516, 23.634], [9.253, 3.813, 23.268], [5.756, 7.492, 19.338], [5.758, 5.282, 21.874], [0.36, 5.194, 16.052], [7.506, 6.401, 22.163], [3.907, 6.64, 19.947], [3.946, 9.399, 16.606], [2.26, 9.06, 23.256], [0.51, 6.395, 22.161], [0.268, 6.384, 14.46], [6.966, 6.758, 14.703], [2.265, 7.807, 21.671], [7.499, 2.52, 23.636], [4.013, 7.769, 23.629], [9.257, 5.286, 21.881], [2.284, 8.446, 16.544], [4.006, 1.149, 22.156], [0.459, 5.538, 18.04], [0.544, 6.85, 19.945], [7.491, 1.156, 20.026], [0.47, 1.708, 19.845], [0.514, 7.766, 23.628], [2.379, 9.232, 18.767], [2.258, 5.28, 21.871], [9.257, 9.064, 23.261], [2.386, 1.42, 17.95], [0.772, 9.668, 16.592], [0.507, 10.207, 23.687], [8.016, 7.25, 16.474], [4.064, 10.46, 18.283], [4.064, 3.833, 19.842], [2.254, 0.032, 21.867], [0.505, 1.148, 22.16], [2.255, 3.812, 23.264], [7.752, 5.315, 16.699], [5.759, 7.81, 21.671], [7.443, 0.13, 18.41], [2.289, 7.676, 19.695], [9.538, 6.981, 17.881], [6.707, 3.206, 14.866], [3.836, 4.189, 12.745], [2.193, 2.493, 16.288], [9.701, 4.01, 18.26], [3.117, 4.045, 16.585], [3.794, 2.498, 13.622], [5.483, 3.447, 12.096], [3.586, 0.017, 12.816], [3.741, 7.214, 13.459], [5.796, 2.236, 13.633], [5.414, 3.874, 17.769], [9.041, 3.675, 16.022], [7.495, 8.735, 18.042], [2.683, 1.056, 15.269], [5.716, 4.897, 15.784], [0.357, 2.234, 16.444], [5.834, 1.048, 18.001]]}, "structure_after_r2SCAN": {"cell_angstrom": [10.5, 10.5, 29.0], "elements": "O O O O O O Si O O O O Si O Si O O O O O O Si Si O O O Si O O Si Si O O Si O O O Si Si O O O Si O Si O Si O O O O O Si Si Si O O Si Si O Si O Si O Si O O O Si O O O Si O O O Hf O O O Hf Hf Hf O O O Hf Hf O O O O O O O O O O O Hf O O Hf O Hf O Hf O O Hf Hf O O Hf O O Hf Hf Hf O O O O O Hf Hf Hf O O O O O O Hf O O O Hf Hf O O Hf Hf O O Ga Ga O O Ga Ga O O O O O Ga Ga O Sm O O Sm O O", "tags": "10001101011011010100010001101011110100110100101110011000110110110010001012112222121121221212222111111221211221212112211222212111121221121112221211111111111111111111", "positions_angstrom": [[2.024, 7.244, 14.586], [0.661, 9.747, 8.283], [6.392, 0.08, 6.018], [7.056, 6.276, 7.907], [9.548, 1.028, 11.702], [6.622, 4.365, 9.812], [3.548, 4.322, 8.529], [1.216, 0.897, 13.055], [1.014, 5.761, 5.66], [2.579, 8.152, 9.385], [8.83, 7.029, 12.616], [2.032, 4.522, 5.959], [5.195, 7.613, 9.854], [6.239, 8.864, 9.968], [0.21, 8.219, 6.164], [8.642, 2.042, 9.538], [8.786, 9.761, 7.007], [3.646, 5.586, 9.519], [6.623, 9.384, 8.432], [3.448, 2.837, 9.177], [7.683, 5.137, 8.838], [5.023, 9.77, 12.598], [4.848, 4.446, 7.56], [6.923, 8.059, 6.082], [3.56, 4.6, 5.307], [10.239, 6.384, 9.622], [4.121, 5.328, 13.792], [0.083, 6.417, 8.071], [1.874, 9.623, 9.373], [8.781, 2.547, 8.032], [7.65, 8.572, 10.788], [2.472, 3.732, 11.43], [2.748, 0.977, 13.631], [4.952, 8.31, 13.275], [0.452, 0.403, 5.904], [-0.08, 3.367, 11.033], [10.4, 6.648, 6.461], [6.131, 1.59, 6.585], [0.929, 5.563, 10.284], [0.841, 5.118, 12.873], [1.228, 3.154, 5.51], [1.051, 4.448, 11.435], [7.602, 1.926, 7.144], [0.953, 1.858, 6.471], [10.103, 7.818, 10.348], [5.069, 4.354, 5.953], [8.77, 5.73, 9.882], [5.448, 9.857, 11.0], [7.916, 3.059, 11.802], [2.431, 1.623, 7.08], [10.278, 2.245, 7.525], [0.3, 0.061, 11.997], [9.164, 2.4, 11.015], [3.51, 1.493, 8.272], [5.62, 2.829, 5.633], [5.017, 1.381, 7.738], [7.778, 6.022, 13.38], [6.713, 4.061, 11.399], [8.871, 6.285, 5.975], [3.642, 7.107, 10.11], [1.226, 10.118, 10.768], [7.275, 6.494, 6.316], [6.811, 5.431, 12.231], [9.057, 8.224, 11.524], [2.263, 4.556, 7.571], [8.531, 4.134, 7.9], [6.02, 0.313, 13.358], [10.399, 9.663, 6.837], [6.222, 5.468, 5.561], [3.064, 0.186, 9.082], [9.928, 9.253, 12.449], [7.186, 9.444, 6.897], [9.552, 9.508, 18.917], [3.738, 9.922, 23.546], [3.736, 1.023, 19.883], [8.976, 7.737, 19.424], [8.975, 2.276, 21.545], [7.234, 7.482, 23.501], [7.24, 9.925, 23.549], [5.486, 3.523, 23.129], [5.494, 2.426, 19.279], [7.237, 0.865, 22.024], [8.833, 4.957, 14.024], [1.974, 6.489, 17.666], [3.736, 2.229, 23.496], [0.095, 0.33, 17.69], [3.741, 6.11, 22.023], [8.988, -0.254, 21.735], [3.15, 6.968, 11.624], [3.735, 4.673, 23.554], [8.568, 1.124, 17.655], [1.981, 2.269, 21.544], [0.241, 4.669, 23.559], [8.982, 7.523, 21.543], [5.49, -0.254, 21.732], [4.944, 6.253, 17.528], [1.589, 4.089, 18.804], [4.878, 9.017, 19.248], [2.12, 2.325, 19.537], [7.284, 6.624, 19.896], [9.409, 7.458, 15.244], [5.49, 8.774, 23.121], [5.483, 2.273, 21.541], [3.538, 4.791, 18.138], [7.236, 4.674, 23.558], [8.722, 2.377, 19.416], [7.133, 3.448, 19.629], [0.231, 2.227, 23.499], [8.984, 3.524, 23.133], [5.489, 7.23, 19.218], [5.489, 4.994, 21.739], [0.174, 4.945, 15.939], [7.237, 6.113, 22.029], [3.641, 6.368, 19.834], [3.726, 9.098, 16.487], [1.991, 8.771, 23.122], [0.241, 6.107, 22.026], [0.124, 6.147, 14.369], [6.846, 6.638, 14.562], [1.997, 7.518, 21.537], [7.23, 2.231, 23.502], [3.744, 7.48, 23.494], [8.989, 4.997, 21.746], [2.051, 8.191, 16.441], [3.737, 0.86, 22.021], [0.205, 5.26, 17.913], [0.28, 6.565, 19.832], [7.247, 0.86, 19.883], [0.218, 1.425, 19.721], [0.246, 7.478, 23.493], [2.108, 8.987, 18.638], [1.989, 4.991, 21.736], [8.988, 8.776, 23.126], [2.163, 1.168, 17.834], [0.593, 9.474, 16.41], [0.239, 9.918, 23.552], [7.864, 7.069, 16.335], [3.82, 10.207, 18.134], [3.807, 3.551, 19.735], [1.986, -0.257, 21.733], [0.236, 0.859, 22.026], [1.987, 3.523, 23.129], [7.548, 5.142, 16.557], [5.49, 7.522, 21.537], [7.218, -0.124, 18.243], [2.023, 7.406, 19.551], [9.327, 6.738, 17.765], [6.608, 2.979, 14.767], [3.744, 4.001, 12.608], [1.998, 2.287, 16.196], [9.444, 3.751, 18.162], [2.917, 3.852, 16.423], [3.727, 2.341, 13.531], [5.409, 3.275, 11.979], [3.503, -0.143, 12.766], [3.587, 7.081, 13.365], [5.703, 2.051, 13.51], [5.166, 3.591, 17.672], [8.779, 3.361, 15.841], [7.242, 8.481, 17.918], [2.655, 0.89, 15.224], [5.475, 4.709, 15.656], [0.179, 1.982, 16.334], [5.591, 0.768, 17.868]]}, "notes_on_the_results": {"known_limit": "Where our DFT code holds a lanthanide's 4f shell in the core, it uses pslibrary's PAW files with an added f projector. That projector was set by agreement with VASP, so a repeat in VASP isn't wholly independent. "}, "run_times": ["melt and quench of 2 cells with the learned potential PET-MAD, 64 runs (164 atoms): 2,119 to 5,181 s each on 4 vCPUs (AMD EPYC, Intel Xeon).", "r²SCAN relaxation in our DFT code, 128 runs (164 atoms): 123 to 855 s each on 16 vCPUs (AMD EPYC, Intel Xeon).", "HSE06 single point in our DFT code, 4 runs (164 atoms): 440 to 937 s each on 16 vCPUs (AMD EPYC, Intel Xeon)."]}